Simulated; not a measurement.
{"formula": "Eu2O2(CO3)", "space_group": "Cmcm", "property": "Bader charges", "method": {"name": "r²SCAN, with Bader's analysis of the density", "program": "our DFT code", "known_error": "In our tests on over 100 crystals, our DFT code's and VASP's mean charges of an element differed by 0.01 e in the median, and by about 0.3 e at most, in perchlorates, where our DFT code's match a calculation with all the electrons."}, "notes": ["Sites are numbered by element in the order of the structure's list, and are given only where an element's atoms differ by 0.05 e or more.", "A Bader charge is not an oxidation state: in a salt it's usually smaller, and in an alloy it also counts how the atoms share the space.", "Our own script averages the atoms' charges, and gives any maximum of the density on a bond between two like atoms of a non-metal or metalloid to those atoms.", "The remaining notes are on the crystal's structure and ground state.", "r²SCAN puts Eu's filled 4f levels too high, which narrows the gap of a compound of divalent Eu or closes it, and its volume can be 5% too small. It also binds trivalent Eu too weakly, by about 0.6 eV for each Eu atom beyond its usual error, in our test against measurement.", "Beside the open 4f shell of trivalent Ce, Eu or Yb, the gap in r²SCAN usually opens at the 4f levels, and was 4 to 8 times too narrow in our tests on five oxides.", "r²SCAN can choose the wrong magnetic order, or give one to a crystal that really has none."], "caution": "The crystal's structure or ground state is in some doubt; see the notes after the results.", "values": {"mean_charges_e": {"Eu": 2.11, "C": 2.37, "O": -1.32}, "charges_of_unlike_sites_e": {"O1": -1.28, "O2": -1.33, "O3": -1.32}, "mean_basin_volumes_Å3": {"Eu": 15.1, "C": 3.4, "O": 13.9}}, "structure": {"cell": {"a": 3.885, "b": 6.925, "c": 15.329}, "sites": [["Eu", "8f", 0, 0.1673, 0.094], ["C", "4c", 0, 0.4224, 0.25], ["O", "4c", 0, 0.2382, 0.25], ["O", "8f", 0, 0.1648, 0.5563], ["O", "8f", 0, 0.4909, 0.6758]], "relaxed_in": "r²SCAN", "starting_structure": "a calculated one, made by putting other elements into a structure from the Materials Project or the Crystallography Open Database and relaxing it with the learned potential PET-OMat"}, "ground_state": {"method": "r²SCAN", "program": "our DFT code", "energy_above_hull_meV_per_atom": 0, "magnetic_order": "ferromagnetic", "kind_of_order_is_decided_in_this_method": false}, "notes_on_the_results": {"notes": ["The remaining notes are on the crystal's structure and ground state.", "Its Eu has a moment of about 6 μB, which marks it as trivalent, or nearly so. The real trivalent ion has no moment in its ground state, since its orbital moment, which is left out here, cancels its spin. r²SCAN also puts its one empty majority-spin 4f level at or just above the Fermi level, which closes any real gap or makes it far too narrow.", "The magnetic order is undecided, since the lowest states are too close to rank with confidence.", "The gap depends on the order: in r²SCAN and on the same k-points, another state, with opposed spins and no net moment, has a gap that is 0.11 eV wider."]}, "run_times": {"this_property": ["Our DFT code, r²SCAN single point with Bader charges (16 atoms, 192 k-points, spin-polarised): 53 s on 16 vCPUs (Intel Xeon)."]}}